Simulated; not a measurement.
{"formula": "Pd", "space_group": "Fm-3m", "property": "dilute substitutional solute", "of": {"solute": "Ca"}, "method": {"name": "r²SCAN supercell, relaxed in a fixed cell and corrected for its strain", "program": "dft", "known_error": "In pure non-magnetic metals, plain r²SCAN missed 22 measured heats of solution by 0.13 eV on average and up to 0.5, 32 changes of volume by 0.6 Å³ and up to 3.8, with transition metals' the worst, and 18 bindings with a vacancy by 0.07 eV and up to 0.2, and all three heats at saturation were 0.3 to 0.7 eV too high; no magnet was checked in this functional."}, "notes": ["One atom of Ca took the place of one of Pd in a ferromagnetic supercell of 48 atoms that repeats every 9.6 Å, and the atoms were relaxed in the fixed cell.", "No site between the atoms was calculated. Each relaxation kept its starting symmetry, so a lower form with less would have been missed. Zero-point motion and the entropy of vibrations are left out."], "caution": "The crystal's structure or ground state is in some doubt; see the notes after the results.", "structure": {"cell": {"a": 3.912}, "sites": [["Pd", "4a", 0, 0, 0]], "relaxed_in": "r²SCAN", "starting_structure": "a measured one from the Crystallography Open Database"}, "values": {"replaces": "Pd", "heat_of_solution_from_its_element_eV": -1.83, "heat_of_solution_at_saturation_eV": 0.46, "change_of_volume_Å3_per_solute_atom": 6.9}, "ground_state": {"method": "r²SCAN", "program": "dft", "energy_above_hull_meV_per_atom": 0, "magnetic_order": "ferromagnetic"}, "notes_on_the_results": {"notes": ["Its heat of solution is −1.83 eV, counted from fcc Ca (space group Fm-3m), so dissolving it gives off heat. At saturation the heat is 0.46 eV, with a chemical potential, counted from the element at 0 K, of −2.28 eV for Ca, in equilibrium with solid CaPd₃ (structure by analogy). The higher that is, the less dissolves.", "Relaxing moves the nearest atoms: 12 Pd by 0.04 Å outwards on average. By the cell's stress and the host's bulk modulus, each atom of Ca would swell the crystal by 6.9 Å³, or 46% of a mean atom's volume. For the fixed cell's strain, 0.02 eV has been taken off its energy there. The Ca has next to no moment. It changes the crystal's net moment by −2.39 μB.", "The remaining notes are on the crystal's structure and ground state.", "Learned potentials relaxed some other structures of this formula and put them higher, and DFT didn't calculate them, so one may still be lower.", "DFT often gives a metal weak moments that the real one lacks, so this one's may not be real."]}, "run_times": {"this_property": ["Choice of a supercell: 4 s on 16 vCPUs (AMD EPYC).", "r²SCAN single point, 3 runs (1 atom, 10,368 k-points, spin-polarised): 42 to 52 s each on 4 vCPUs (AMD EPYC), summing to 2.3 min.", "r²SCAN single point (48 atoms, 6×6×6 k-mesh, spin-polarised): 8.1 min on 16 vCPUs (Intel Xeon).", "r²SCAN relaxation in a fixed cell, 2 runs (48 atoms, 3×3×3 k-mesh, spin-polarised, 4 steps): 75 to 89 s each on 16 vCPUs (AMD EPYC).", "Together these used 3.1 vCPU-hours.", "Its runs, timed or not, include those on the perfect crystal, but not any shared ones behind its elements' energies and its competing phases."]}}